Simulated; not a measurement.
{"formula": "Zr3Ti", "space_group": "P6_3/mmc", "property": "Bader charges", "method": {"name": "r²SCAN, with Bader's analysis of the density", "program": "our DFT code", "known_error": "In our tests on over 100 crystals, our DFT code's and VASP's mean charges of an element differed by 0.01 e in the median, and by about 0.3 e at most, in perchlorates, where our DFT code's match a calculation with all the electrons."}, "notes": ["A Bader charge is not an oxidation state: in a salt it's usually smaller, and in an alloy it also counts how the atoms share the space.", "Our own script averages the atoms' charges, and gives any maximum of the density on a bond between two like atoms of a non-metal or metalloid to those atoms.", "Electrons between the atoms, as in an electride, count as an atom's unless the density has a maximum there."], "structure": {"cell": {"a": 6.351, "c": 5.024}, "sites": [["Zr", "6h", 0.8295, 0.659, 0.25], ["Ti", "2c", "1/3", "2/3", 0.25]], "relaxed_in": "r²SCAN", "starting_structure": "a calculated one from the Open Quantum Materials Database"}, "values": {"mean_charges_e": {"Zr": -0.04, "Ti": 0.12}, "mean_basin_volumes_Å3": {"Zr": 23.1, "Ti": 18.4}}, "ground_state": {"method": "r²SCAN", "program": "our DFT code", "energy_above_hull_meV_per_atom": 43, "magnetic_order": "none"}, "run_times": {"this_property": ["Our DFT code, r²SCAN single point with Bader charges (8 atoms, 640 k-points): 31 s on 4 vCPUs (AMD EPYC)."]}}